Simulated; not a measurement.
{"formula": "CoGa2O4", "space_group": "Imma", "property": "relaxed structure and ground state", "method": {"name": "r²SCAN+rVV10", "program": "dft", "in_general": "The crystal is relaxed with density functional theory in a plane-wave PAW code, using r²SCAN+rVV10, with spin. That is r²SCAN, a meta-GGA functional, with the nonlocal rVV10 term for dispersion forces. DFT starts from a learned potential's guess (PET-MAD or PET-OMat) where that lies near the starting structure, and from the starting structure too where the guess goes far. A few collinear magnetic orders are tried wherever a moment survives, and the relaxation keeps the starting symmetry unless such an order lowers it. All this is at 0 K, for perfectly ordered crystals, without zero-point energy, spin–orbit coupling or a Hubbard U.", "caveats": ["The real crystal is a cubic spinel with somewhat over half its Co on octahedral sites, mixed with Ga, and the rest on tetrahedral ones. This is an ordered model with all of it on octahedral sites, in Imma, whose a and b axes lie at 45° to the cube's."]}, "values": {"volume_Å3_per_atom": 10.14, "density_g_per_cm3": 6.14, "formation_energy_eV_per_atom": -1.877, "cohesive_energy_eV_per_atom": 5.08, "band_gap_eV": 0.83, "least_direct_gap_eV": 0.83, "magnetic_order": "antiferromagnetic", "net_spin_moment_μB_per_formula_unit": 0.0, "largest_atomic_spin_moment_μB": 2.52}, "structure": {"cell": {"a": 5.755, "b": 5.911, "c": 8.344}, "sites": [["Co", "4c", 0.25, 0.25, 0.25], ["Ga", "4a", 0, 0, 0], ["Ga", "4e", 0, 0.25, 0.6343], ["O", "8h", 0, 0.0053, 0.2352], ["O", "8i", 0.2351, 0.25, 0.9984]], "relaxed_in": "r²SCAN+rVV10", "starting_structure": "a calculated one from the Alexandria database", "before_relaxation": {"space_group": "Imma", "cell": {"a": 5.86, "b": 6.003, "c": 8.452}, "sites": [["Co", "4c", 0.25, 0.25, 0.25], ["Ga", "4a", 0, 0, 0], ["Ga", "4e", 0, 0.25, 0.6348], ["O", "8h", 0, 0.0065, 0.2361], ["O", "8i", 0.2352, 0.25, 0.9984]]}}, "notes_on_the_results": {"notes": ["Relaxed CoGa₂O₄: space group Imma, 14 atoms in the primitive cell, 10.14 Å³ per atom, 6.14 g/cm³", "Neighbours: Co has 6 O (4 at 2.04 and 2 at 2.10 Å) [CoO₆ octahedron, angles 85 to 95°]. Ga1 has 6 O (2 at 1.96 and 4 at 2.00 Å) [GaO₆ octahedron, angles 85 to 95°]. Ga2 has 4 O (2 at 1.86 and 2 at 1.88 Å) [GaO₄ tetrahedron]. O1 has 2 Ga at 1.86 and 1.96 Å and 2 Co at 2.04 Å. O2 has 3 Ga (1 at 1.88 and 2 at 2.00 Å) and 1 Co at 2.10 Å. The shortest Co–Co distance is 2.88 Å, Co–Ga 2.93 Å and Ga–Ga 2.96 Å.", "Formation energy: −1.877 eV per atom, from ferromagnetic fcc Co (space group Fm-3m, lower in r²SCAN+rVV10 than its usual form), α-Ga (space group Cmce) and O₂ molecules.", "Magnetism: antiferromagnetic, with no net moment. Spins are opposed in all of the Co–Co pairs at 2.88 Å. The spins form alternating (100) layers, 2.9 Å apart. The moments within atomic spheres, whose radii are about 0.4 of each atom's shortest bond and so grow with it, are Co ±2.52, O2 ±0.03 μB.", "This is the lowest state found from nine collinear starts. On the structure relaxed from parallel spins, rougher runs with fewer k-points give the states these energies in meV per Co, by the share of Co–Co pairs that are opposed: this order (all at 2.88 Å and none at 5.11 Å), −13.2; all at 2.88 Å and half at 5.11 Å, −11.5; none at 2.88 Å and half at 5.11 Å, −6.4; all at 2.88 Å and all at 5.11 Å, −5.0; parallel, 0. With each relaxed and with the full k-points, this state lies 13.5 meV per Co below parallel spins. The list leaves out further states, from +238 up.", "Band gap (r²SCAN+rVV10): 0.83 eV, direct. That is in the zone of the magnetic cell, which is twice as large as the crystal's primitive cell and folds its bands."]}, "run_times": {"this_calculation": ["The learned potential PET-OMat, first guess at the structure, which DFT may not use (14 atoms): 7 s on 4 vCPUs (AMD EPYC).", "r²SCAN+rVV10 single point, 6 runs (14 atoms): from 5 s (72 k-points, light settings) to 32 s (4×4×4 k-mesh, spin-polarised) on 4 vCPUs (AMD EPYC), summing to 1.8 min.", "r²SCAN+rVV10 single point, 11 runs (spin-polarised): from 8 s (28 atoms, 36 k-points, light settings) to 1.8 min (28 atoms, 64 k-points, light settings) on 16 vCPUs, summing to 6.8 min.", "r²SCAN+rVV10 relaxation, 2 runs (spin-polarised): 82 s (14 atoms, 300 k-points, 7 steps) and 3.6 min (28 atoms, 160 k-points, 4 steps) on 16 vCPUs.", "r²SCAN+rVV10 relaxation (28 atoms, 64 k-points, spin-polarised, 10 steps): 9.3 min on 32 vCPUs (AMD EPYC).", "r²SCAN+rVV10 relaxation, with its SCF unconverged (28 atoms, 64 k-points, spin-polarised, 1 step): 3.4 min on 16 vCPUs (AMD EPYC).", "r²SCAN+rVV10 single point with band energies, 2 runs (28 atoms, 160 k-points, spin-polarised): 22 s (bands at 4 k-points) and 2.3 min (bands at 107 k-points) on 16 vCPUs.", "Together these used 9.9 vCPU-hours."]}}